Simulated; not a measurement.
{"material": "amorphous SiO₂/largely crystalline HfO₂ with an oxide layer of 75% Ga and 25% Be", "family": "dipole layers between amorphous silica and largely crystalline hafnia", "design": {"dopant": "Be", "codopant": "Ga", "share": 75}, "added_cations_1e14_per_cm2": {"Be": 1.81, "Ga": 5.44}, "method": "Learned potentials made this structure. NEP89 quenched the two films, and PET-MAD relaxed them, and then, with every mass set to 25 u, melted the middle of the stack at 5000 K, held it at 3200 K for 4.5 ps, cooled it to 1400 K in 9 ps and then to 100 K, and relaxed it. r²SCAN at 500 eV (PAW, Γ point, dipole correction) then relaxed it for up to 12 steps, towards 0.12 eV/Å. Atoms tagged 0 stayed where the potentials put them, and those tagged 2 moved as one body. The undoped stacks' and crystalline oxides' values were calculated beforehand in the DFT code, with the same PAW files. A threshold shift is the vacuum step of a blank, which is the same stack with a layer of HfO₂, less this stack's.", "check_against_measurements": "This method missed its check: for six elements, differences between mean shifts were 0.32 V off, where 0.25 was allowed and predicting no change gives 0.44. That supports a large change's direction, and not its size. The other quantities are unchecked. No measured shift was compared for Be. No measured shift was compared for Ga.", "limits": "There is no silicon channel, gate metal or fixed charge, and the layer was put at the interface by hand. The potentials have no explicit long-range electrostatics. PET-MAD's energies favour large dipoles more than r²SCAN's do, so it probably exaggerates differences between layers. The slab's free faces can set its gap. The melt's height is fixed by an assumed volume for each oxide, which the added thickness mostly repeats.", "note": "This is one small glass. Its step scatters from glass to glass by 0.6 to 1.2 V, depending on the layer, so only the mean of many is a prediction. A state's shares are as the DFT code divides it among the atoms, and another division would give other shares.", "zero_of_the_shifts": "The blank only adds HfO₂ to HfO₂, which should shift nothing, yet its vacuum step lies 0.26 ± 0.05 V from that of the stack with no layer, for an unknown cause. So the zero of these shifts is unsure by about that much, and those from the blank were mostly more negative than the measured ones.", "threshold_shift_of_all_cells_V": {"mean": 0.163, "standard_error": 0.08, "cells": 128, "mean_from_the_stack_with_no_layer": 0.428}, "r2SCAN": {"vacuum_step_hafnia_less_silica_eV": -1.326, "slab_gap_eV": 3.644, "highest_filled_state_shares": {"Si": 0.0, "O": 0.93, "Hf": 0.01, "Ga": 0.03, "Be": 0.03}, "lowest_empty_state_shares": {"Si": 0.02, "O": 0.54, "Hf": 0.21, "Ga": 0.22, "Be": 0.01}, "threshold_shift_V": -0.066, "largest_force_left_eV_per_angstrom": 0.073, "dopants": {"Be": {"effective_coordination_number": 3.05, "oxygen_bond_angstrom": 1.565, "share_of_its_oxygens_on_Si": 0.0, "share_of_its_oxygens_on_Hf": 0.86}, "Ga": {"effective_coordination_number": 4.19, "oxygen_bond_angstrom": 1.874, "share_of_its_oxygens_on_Si": 0.21, "share_of_its_oxygens_on_Hf": 0.63}}, "Si_O_Si_bridges": 46, "oxygens_on_one_Si": 4, "O_O_bonds": 0}, "structure_from_the_learned_potentials": {"cell_angstrom": [10.5, 10.5, 28.0], "elements": "Si O O O O O O O O O Si Si O Si O O O O O Si O O Si Si Si O O Si O O O O O Si Si Si Si O O O Si O Si O O Si O Si O O O O O O O Si Si O O Si O Si Si O O Si O O O O O Si Hf Hf O Hf Hf O O O Hf O Hf O O O O O O O O O O O Hf Hf O O O O O O O O O O O Hf O O O Hf O Hf Hf O Hf O O Hf O Hf Hf O O Hf O O Hf O O Hf Hf O Hf O O O Hf O Hf O O Hf O Ga Ga O Ga O O O Be O O Ga O O Ga Be O O Ga", "tags": "0100100000001111101000011001101000111101010101101010101100100110000111101112121222122222222111221122211212211212121112121222111221112121111212211111111111111111111", "positions_angstrom": [[1.001, 0.464, 6.086], [0.926, 9.532, 9.937], [0.733, 9.462, 5.459], [10.414, 1.648, 5.744], [2.957, 10.492, 11.602], [9.079, 9.995, 8.423], [3.467, 5.588, 7.298], [7.79, 6.24, 5.098], [2.524, 7.428, 5.473], [0.857, 7.606, 7.411], [3.625, 1.691, 6.55], [9.263, 5.832, 5.681], [0.548, 0.318, 12.191], [4.868, 7.959, 10.472], [9.188, 2.067, 12.256], [9.082, 4.567, 11.513], [8.164, 6.871, 10.835], [1.061, 4.887, 7.648], [0.074, 1.37, 15.937], [0.24, 6.236, 8.041], [2.949, 3.075, 7.036], [9.174, 3.035, 7.777], [0.988, 7.881, 5.808], [8.979, 5.624, 10.293], [2.326, 3.816, 11.108], [4.939, 6.402, 5.15], [7.831, 2.153, 5.72], [0.012, 1.671, 11.446], [10.394, 6.173, 9.64], [4.55, 7.909, 7.23], [4.786, 1.304, 10.3], [6.599, 3.22, 7.777], [0.977, 0.293, 7.692], [2.572, 4.368, 7.91], [8.152, 3.222, 11.764], [0.037, 0.004, 8.97], [2.465, 6.889, 12.058], [7.453, 9.285, 10.324], [10.41, 6.859, 5.088], [5.867, 7.917, 11.808], [3.802, 6.824, 6.265], [7.686, 2.712, 10.242], [9.294, 2.764, 6.154], [8.072, 4.932, 9.17], [5.089, 1.95, 5.882], [7.52, 8.164, 11.465], [2.707, 4.078, 9.525], [7.906, 3.385, 8.755], [0.967, 2.977, 11.341], [3.947, 0.714, 7.783], [4.972, 0.983, 13.019], [9.305, 6.053, 7.305], [10.242, 1.302, 9.885], [6.349, 5.993, 7.26], [2.108, 5.311, 11.811], [4.02, 1.274, 11.746], [7.565, 9.588, 8.754], [6.233, 4.165, 5.323], [3.509, 7.257, 10.888], [6.339, 5.727, 5.653], [6.504, 0.295, 8.528], [4.944, 0.324, 9.028], [1.51, 9.722, 11.455], [2.498, 0.951, 5.638], [7.126, 8.416, 7.735], [6.422, 2.822, 6.191], [9.533, 4.225, 5.428], [1.466, 8.19, 12.052], [5.654, 6.973, 9.487], [3.413, 2.811, 11.816], [4.63, 9.334, 9.665], [5.906, 7.376, 7.965], [1.807, 5.45, 18.232], [8.706, 9.073, 18.436], [9.48, 9.091, 16.57], [8.79, 7.124, 22.483], [4.89, 7.676, 18.999], [1.787, 8.379, 20.899], [5.3, 5.956, 18.058], [1.79, 0.404, 21.094], [3.539, 9.791, 21.383], [5.289, 8.379, 20.901], [6.812, 3.834, 14.964], [0.042, 5.975, 22.907], [3.539, 3.168, 22.854], [8.79, 5.652, 21.097], [0.039, 8.414, 22.856], [5.288, 3.128, 20.897], [7.035, 3.167, 22.853], [7.039, 8.417, 22.858], [3.541, 0.728, 22.907], [2.2, 9.214, 16.469], [3.429, 4.267, 19.132], [6.529, 2.045, 18.57], [3.54, 4.539, 21.382], [0.039, 9.789, 21.385], [4.454, 7.224, 15.699], [0.642, 7.219, 14.749], [0.04, 3.166, 22.852], [7.038, 0.727, 22.912], [1.79, 3.129, 20.898], [6.951, 9.716, 19.347], [10.486, 9.456, 19.257], [3.54, 5.977, 22.91], [1.719, 0.573, 18.202], [8.788, 8.379, 20.901], [5.291, 0.403, 21.093], [6.289, 6.72, 16.419], [5.268, 3.212, 16.153], [5.288, 5.653, 21.094], [0.074, 5.034, 19.296], [7.039, 9.79, 21.387], [5.859, 8.804, 14.211], [1.791, 7.124, 22.481], [5.42, 3.784, 18.229], [2.965, 1.628, 15.565], [5.606, 0.264, 18.151], [8.788, 0.403, 21.098], [8.137, 0.483, 17.571], [5.29, 1.874, 22.481], [3.229, 7.008, 13.509], [8.789, 1.875, 22.482], [5.289, 7.124, 22.483], [7.038, 5.978, 22.907], [6.08, 5.726, 14.465], [2.428, 7.294, 15.606], [7.001, 4.523, 19.32], [0.04, 0.727, 22.908], [1.79, 1.876, 22.481], [2.423, 5.523, 16.404], [5.285, 0.57, 16.191], [1.822, 8.941, 18.511], [7.038, 4.54, 21.382], [4.141, 1.925, 18.129], [0.04, 4.54, 21.382], [5.887, 8.519, 17.495], [7.195, 4.866, 16.73], [0.872, 7.294, 17.595], [2.331, 2.31, 18.931], [1.792, 5.654, 21.091], [8.737, 4.998, 18.443], [3.535, 8.418, 22.853], [8.788, 3.128, 20.899], [9.831, 7.101, 16.166], [1.346, 3.351, 17.66], [7.752, 8.818, 14.328], [10.154, 3.145, 16.598], [9.928, 5.056, 16.642], [5.052, 7.16, 13.87], [7.09, 3.453, 12.954], [8.426, 2.72, 15.506], [8.394, 8.627, 12.69], [4.272, 1.907, 16.254], [8.413, 7.049, 18.024], [3.864, 9.614, 19.105], [1.75, 0.578, 16.275], [7.616, 0.112, 14.65], [9.062, 2.976, 18.11], [5.655, 0.128, 14.448], [8.022, 1.887, 18.272], [3.0, 7.161, 18.795], [7.974, 7.329, 15.329], [8.786, 0.844, 15.847]]}, "structure_after_r2SCAN": {"cell_angstrom": [10.5, 10.5, 28.0], "elements": "Si O O O O O O O O O Si Si O Si O O O O O Si O O Si Si Si O O Si O O O O O Si Si Si Si O O O Si O Si O O Si O Si O O O O O O O Si Si O O Si O Si Si O O Si O O O O O Si Hf Hf O Hf Hf O O O Hf O Hf O O O O O O O O O O O Hf Hf O O O O O O O O O O O Hf O O O Hf O Hf Hf O Hf O O Hf O Hf Hf O O Hf O O Hf O O Hf Hf O Hf O O O Hf O Hf O O Hf O Ga Ga O Ga O O O Be O O Ga O O Ga Be O O Ga", "tags": "0100100000001111101000011001101000111101010101101010101100100110000111101112121222122222222111221122211212211212121112121222111221112121111212211111111111111111111", "positions_angstrom": [[1.001, 0.464, 6.086], [0.924, 9.584, 9.927], [0.733, 9.462, 5.459], [10.414, 1.648, 5.744], [2.953, 10.596, 11.565], [9.079, 9.995, 8.423], [3.467, 5.588, 7.298], [7.79, 6.24, 5.098], [2.524, 7.428, 5.473], [0.857, 7.606, 7.411], [3.625, 1.691, 6.55], [9.263, 5.832, 5.681], [0.548, 0.392, 12.172], [4.88, 7.995, 10.454], [9.175, 2.116, 12.244], [9.101, 4.591, 11.492], [8.147, 6.878, 10.854], [1.061, 4.887, 7.648], [0.16, 1.794, 15.766], [0.24, 6.236, 8.041], [2.949, 3.075, 7.036], [9.174, 3.035, 7.777], [0.988, 7.881, 5.808], [8.972, 5.647, 10.281], [2.302, 3.902, 11.098], [4.939, 6.402, 5.15], [7.831, 2.153, 5.72], [0.001, 1.736, 11.422], [10.383, 6.206, 9.635], [4.55, 7.909, 7.23], [4.759, 1.394, 10.233], [6.599, 3.22, 7.777], [0.977, 0.293, 7.692], [2.572, 4.368, 7.91], [8.144, 3.271, 11.747], [0.025, 0.037, 8.964], [2.486, 6.977, 12.016], [7.426, 9.29, 10.315], [10.41, 6.859, 5.088], [5.871, 7.944, 11.817], [3.802, 6.824, 6.265], [7.677, 2.728, 10.239], [9.294, 2.764, 6.154], [8.068, 4.941, 9.163], [5.089, 1.95, 5.882], [7.55, 8.197, 11.47], [2.706, 4.132, 9.521], [7.906, 3.385, 8.755], [0.946, 3.048, 11.306], [3.947, 0.714, 7.783], [4.988, 1.14, 12.917], [9.305, 6.053, 7.305], [10.223, 1.346, 9.864], [6.349, 5.993, 7.26], [2.103, 5.398, 11.805], [4.005, 1.39, 11.682], [7.565, 9.588, 8.754], [6.233, 4.165, 5.323], [3.507, 7.299, 10.811], [6.339, 5.727, 5.653], [6.504, 0.295, 8.528], [4.949, 0.355, 9.02], [1.517, 9.806, 11.431], [2.498, 0.951, 5.638], [7.126, 8.416, 7.735], [6.422, 2.822, 6.191], [9.533, 4.225, 5.428], [1.494, 8.277, 12.007], [5.679, 6.999, 9.495], [3.4, 2.914, 11.786], [4.643, 9.379, 9.681], [5.906, 7.376, 7.965], [1.866, 5.891, 18.09], [8.756, 9.51, 18.248], [9.506, 9.499, 16.356], [8.847, 7.621, 22.307], [4.963, 8.111, 18.841], [1.843, 8.875, 20.723], [5.363, 6.387, 17.916], [1.847, 0.9, 20.917], [3.596, 10.287, 21.206], [5.346, 8.875, 20.725], [6.849, 4.198, 14.859], [0.099, 6.471, 22.73], [3.596, 3.664, 22.678], [8.846, 6.148, 20.921], [0.096, 8.911, 22.679], [5.344, 3.624, 20.721], [7.092, 3.663, 22.677], [7.096, 8.913, 22.682], [3.597, 1.224, 22.731], [2.277, 9.634, 16.292], [3.484, 4.719, 18.978], [6.6, 2.481, 18.403], [3.596, 5.036, 21.206], [0.096, 10.286, 21.209], [4.556, 7.633, 15.546], [0.75, 7.595, 14.608], [0.097, 3.663, 22.676], [7.095, 1.224, 22.736], [1.847, 3.626, 20.721], [7.024, 10.19, 19.178], [10.536, 9.91, 19.066], [3.597, 6.473, 22.734], [1.783, 1.016, 18.022], [8.845, 8.875, 20.725], [5.348, 0.9, 20.917], [6.382, 7.123, 16.283], [5.304, 3.625, 16.025], [5.345, 6.15, 20.918], [0.127, 5.489, 19.136], [7.096, 10.286, 21.211], [6.006, 9.131, 14.104], [1.848, 7.62, 22.305], [5.478, 4.213, 18.094], [3.04, 2.058, 15.392], [5.652, 0.704, 18.009], [8.845, 0.899, 20.922], [8.22, 0.916, 17.384], [5.347, 2.371, 22.305], [3.323, 7.191, 13.414], [8.846, 2.371, 22.306], [5.346, 7.621, 22.307], [7.094, 6.474, 22.731], [6.176, 6.065, 14.332], [2.534, 7.68, 15.462], [7.053, 4.978, 19.168], [0.097, 1.224, 22.732], [1.847, 2.373, 22.304], [2.507, 5.931, 16.274], [5.362, 0.994, 16.051], [1.876, 9.39, 18.334], [7.095, 5.037, 21.206], [4.191, 2.36, 17.986], [0.097, 5.036, 21.206], [5.984, 8.935, 17.346], [7.251, 5.25, 16.621], [0.934, 7.728, 17.449], [2.376, 2.744, 18.779], [1.849, 6.151, 20.915], [8.785, 5.412, 18.286], [3.592, 8.914, 22.676], [8.845, 3.625, 20.723], [9.931, 7.486, 16.01], [1.392, 3.781, 17.52], [7.901, 9.181, 14.243], [10.216, 3.556, 16.445], [9.993, 5.466, 16.487], [5.156, 7.493, 13.717], [7.065, 3.581, 12.9], [8.507, 3.129, 15.378], [8.472, 8.728, 12.622], [4.336, 2.32, 16.097], [8.487, 7.471, 17.878], [3.941, 10.074, 18.931], [1.83, 1.002, 16.094], [7.724, 0.484, 14.475], [9.133, 3.394, 17.966], [5.772, 0.441, 14.357], [8.085, 2.309, 18.086], [3.07, 7.626, 18.606], [8.076, 7.645, 15.193], [8.881, 1.255, 15.665]]}, "run_times": ["melt and quench of 2 cells with the learned potential PET-MAD, 64 runs (163 atoms): 2,956 to 6,486 s each on 4 vCPUs (AMD EPYC).", "r²SCAN relaxation, 128 runs (163 atoms): 114 to 1,093 s each on 16 vCPUs (AMD EPYC, Intel Xeon).", "HSE06 single point, 4 runs (163 atoms): 380 to 1,127 s each on 16 vCPUs (AMD EPYC, Intel Xeon)."]}